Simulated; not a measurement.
{"step": "NiCp(NO)* → Ni(Cp)* + NO*", "covered_by": "H*, 10 in the cell, or 10.7 a nm²", "abbreviations": {"Cp": "cyclopentadienyl, C5H5"}, "face": "NiAl(110)", "about": "Part of a network of reactions for the thermal atomic layer deposition of NiAl on itself. The slab was cut from the crystal at rev-vdW-DF2's lattice (a = 2.881 Å), and is 6.2 Å thick, with its lowest 50% of atoms held and Al and Ni outermost. In rev-vdW-DF2 it had the lowest surface energy of 8 endings of 5 low-index faces that aren't polar, each in its smallest cell, at chemical potentials midway between those of the film's equilibria with its two neighbouring solids. In rev-vdW-DF2's tests of this slab with Cl, CO and an adatom, a finer k-mesh than the energies' moved an energy of adsorption by up to 0.02 eV (1.2%), a wider cell (where the site was the same) by 0.01 eV (1.1%), and more held layers by 0.04 eV (2.9%), where the percentages are of those energies' mean size.", "method": "Plane-wave PAW DFT in our DFT code. rev-vdW-DF2 made the structures and vibrations, from starts that learned potentials proposed, and r²SCAN+rVV10, optB88-vdW and RPBE are single points on those structures. optB88-vdW is close kin to rev-vdW-DF2, so their agreement shows little. RPBE has no dispersion, so it binds large fragments too weakly, to the slab and to each other. A star marks what is adsorbed. Energies are electronic, with no zero-point energy unless they say so. PET-MAD ran with D3 dispersion. The slab is Al32Ni32, with its lowest 32 atoms held, in a cell of 0.94 nm² by 22.5 Å, with a dipole correction. Its k-mesh is 2×2 shifted for structures and 3×3 for energies, which are extrapolated from a Gaussian smearing of 0.2 eV. Each energy had a search for lower electronic states. rev-vdW-DF2's also tested for a magnet, and the other methods have spin only where it found one. In a bond or a structure the slab's atoms are marked (s) and the layer's (l), and z is from the slab's highest atom under the layer alone. Atoms count as bonded within 1.22 times the sum of their covalent radii plus 0.1 Å, and hollows of different stacking aren't told apart. Wavenumbers are with the slab held still, so by the reduced mass the stretch of a bond to one of its atoms is too low, by up to about half where that atom is much the lighter. The layer is held still too, so the stretch of a heavy atom's bond to one of its light atoms can be several times too low. The layer's copies are spectators, and whatever the equation names is added to them. Every structure has that same count, which stay whole on the slab but are arranged anew, and its energy is taken against the layer alone, as its own search arranged it, which needn't be the lowest way. What is added can squeeze the spectators into the rest of a small cell, which can cost more than on a wide face at this coverage. Only a metal atom that is added, bare or in a complex, may bond to spectators, and not if one of its ligands is their like. Any other bond to one counts as another species, and so as another step. Whether such a layer would form, or last at a process's temperature, isn't tested here. Each reactant and product is at its lowest found, in a cell of its own with the whole layer. But NiCp(NO)* was sought by landing the free molecule, so a lower form may lie behind a barrier. A path may pass through such a form, and the values still count from the given one.", "the_layer_alone_in_rev-vdW-DF2": {"copies_by_their_bonds": {"H to 1 Al and 2 Ni": 6, "H to 1 Al and 1 Ni": 4}}, "search": "The learned potential PET-MAD began 18 scans and 40 guesses with the bonds half made, tried tops in 80 further arrangements of the spectators, and refined the lowest. DFT tried 3 of its lowest paths, and a lower one may exist. Moves between sites, of the spectators too, are taken to be faster than the step.", "known_errors": ["Against 15 barriers of small molecules on Ru, Rh, Ir and NiAl, derived from measurements (three are those of functionals that match molecular beams, one of them RPBE), the mean absolute error was 0.41 eV (46% of the mean size) in rev-vdW-DF2, 0.50 (55%) in r²SCAN+rVV10, 0.35 (39%) in optB88-vdW and 0.16 (18%) in RPBE. On average rev-vdW-DF2 put the 7 from the gas 0.56 eV (77%) too low, the 5 splittings on the surface 0.29 eV (31%) too low and the 3 recombinations 0.28 eV (22%) too high. In rev-vdW-DF2, 29 differences between them of over 0.2 eV (0.87 on average) were 58% off, and 86% had the right sign. So rev-vdW-DF2 missed our pass mark (0.2 eV and 25%, with differences under 50% off and 85% right in sign). RPBE met it. Trends between faces are barely tested. No measured case had a halogen, a precursor or a large ligand, or was on Mo or a silicide.", "In all 26 whole reactions that were checked against tabulated enthalpies (of metal halides, carbonyls and RuO₄), all four methods put the way from the gaseous precursor to the film too far uphill, by a mean 1.6 to 1.9 eV a molecule (47% to 57% of the mean size). Their spread doesn't show this error, and how it's shared among the steps is unknown.", "That check is of clean faces. Among spectators only two values were checked, water's binding among O on Ru and CO's barrier to burning among O on Rh (with 0.44 of a layer, against the measured 0.5), and the mean absolute error was 0.18 eV (20% of the mean size) in rev-vdW-DF2, 0.33 (37%) in r²SCAN+rVV10, 0.18 (21%) in optB88-vdW and 0.27 (30%) in RPBE. These are too few for a pass.", "A lower arrangement may exist. A fragment that is no step's reactant has seldom had such a start.", "Of 161 random states and tops on covered faces, a search twice as long from another seed found one lower by over 0.1 eV for 29 (18%), by 1.12 eV at most, and only a higher one for 25. It found one for 1 of the 2 that had none.", "In 14 random cases with no spin in the narrower cells, VASP's r²SCAN+rVV10 gave the saddles' heights over their two ends within 0.008 eV of this program's on average (1.0% of their mean size), and 0.04 eV at worst."], "outcome": "The top is a saddle that was converged on DFT's forces, with a negative curvature along its mode. DFT relaxations from its two sides gave the structures before and after it. Those could stop at 0.05 eV/Å, so either may be a shelf and no true minimum.", "top_above_the_reactants_eV": {"covered": {"rev-vdW-DF2": 0.95, "r²SCAN+rVV10": 1.01, "optB88-vdW": 0.95, "RPBE": 1.03, "range": "0.08 eV, 8% of their mean size (0.06 eV without RPBE)"}, "clean": {"rev-vdW-DF2": 0.6, "r²SCAN+rVV10": 0.63, "optB88-vdW": 0.61, "RPBE": 0.66}}, "top_above_the_free_molecule_eV": {"covered": {"rev-vdW-DF2": -0.92, "r²SCAN+rVV10": -1.24, "optB88-vdW": -1.08, "RPBE": 0.79, "range": "2.03 eV, 201% of their mean size (0.32 eV without RPBE)", "signs": "differ, but only by RPBE's"}, "clean": {"rev-vdW-DF2": -1.51, "r²SCAN+rVV10": -1.87, "optB88-vdW": -1.62, "RPBE": 0.08}}, "rise_of_the_top_from_the_clean_face_eV": {"rev-vdW-DF2": 0.59, "r²SCAN+rVV10": 0.63, "optB88-vdW": 0.54, "RPBE": 0.7, "range": "0.16 eV, 26% of their mean size (0.09 eV without RPBE)", "signs": "agree"}, "entrance": "PET-MAD pressed the molecule through the layer onto the slab and lifted it off in several ways, and DFT relaxed only the highest point of the lowest one or two, with the height of its centre held and springs that keep its bonds from stretching far, which can raise it. A point whose layer then moved by over 0.8 Å is passed over, so the easiest way in may be lower. It lay 3.2 Å from the slab, and at -0.18 eV against the free molecule in rev-vdW-DF2. So no clear barrier over the gas was seen, but the potential may hide one further in.", "rates": {"about": "By transition-state theory, at kT/h over the highest in free energy of the top and the two sides, with no tunnelling, diffusion or count of equivalent paths. Where two fragments meet, a constant is per site, and is to be multiplied by both coverages. The adsorbate's atoms vibrate harmonically on a rigid slab, with imaginary modes and those under 50 cm⁻¹ raised to that, which understates the entropy of what is loosely bound. They leave out the layer's own vibrations and the entropy of its arrangements. The products apart have no energy here, so no rise to them is counted.", "°C": [200, 300, 400], "forward": {"rev-vdW-DF2_zero_point_change_to_the_top_eV": -0.05, "rev-vdW-DF2_prefactor_over_the_top_at_300_°C_per_s": "6.9e+12", "log10_rate_constant_per_s": {"rev-vdW-DF2": [3.2, 4.9, 6.1], "r²SCAN+rVV10": [2.6, 4.4, 5.7], "optB88-vdW": [3.2, 4.9, 6.1], "RPBE": [2.4, 4.3, 5.6], "range": [0.8, 0.6, 0.5], "range_without_RPBE": [0.6, 0.5, 0.4]}}, "from_the_gas": {"about": "Of an ideal gas that is trapped at every collision, and then either leaves or takes this step, on 15 sites a nm². It assumes a free way to where the path begins, which may be a ready hole in the layer, so the real chance may be orders of magnitude lower.", "collisions_per_site_and_s_at_10_Pa": [6500.0, 5900.0, 5500.0], "log10_chance_per_collision_if_the_way_in_is_free": {"rev-vdW-DF2": [0.0, 0.0, 0.0], "r²SCAN+rVV10": [0.0, 0.0, 0.0], "optB88-vdW": [0.0, 0.0, 0.0], "RPBE": [-13.3, -11.8, -10.6], "range": [13.3, 11.8, 10.6], "range_without_RPBE": [0.0, 0.0, 0.0]}}}, "in_rev-vdW-DF2": {"apart": {"NiCp(NO)*": "Ni to 2 Al and 2 Ni; N to 2 Al and 1 Ni; O to 1 Al"}, "along_the_path": {"before": {"eV_against_the_top_on_the_structures_mesh": -0.54, "parting_Ni1–N12_Å": 1.89, "bonded": "Ni to 2 Al and 1 Ni; N to 1 Al and 1 Ni; O to 1 Al and 1 Ni"}, "top": {"eV_against_the_top_on_the_structures_mesh": 0.0, "parting_Ni1–N12_Å": 2.74, "bonded": "Ni to 2 Al and 2 Ni; N to 1 Al and 2 Ni; O to 1 Al and 1 Ni"}, "after": {"eV_against_the_top_on_the_structures_mesh": -0.04, "parting_Ni1–N12_Å": 3.21, "bonded": "Ni to 2 Al and 2 Ni; N to 2 Al and 2 Ni; O to 1 Al"}}, "at_the_top": {"bonds_to_the_slab_Å": {"Ni1–Ni(s)": [2.41, 2.47], "Ni1–Al(s)": [2.46, 2.48], "N12–Ni(s)": [1.85, 2.24], "N12–Al(s)": [1.94], "O13–Al(s)": [1.92], "O13–Ni(s)": [2.07]}, "own_bonds_Å": {"Ni1–C2": 2.08, "Ni1–C4": 2.11, "C2–C4": 1.44, "Ni1–C6": 2.13, "C4–C6": 1.43, "Ni1–C8": 2.13, "C6–C8": 1.43, "Ni1–C10": 2.11, "C2–C10": 1.43, "C8–C10": 1.43, "N12–O13": 1.4}, "bader_charge_e": -2.01, "bader_charges_e": {"Ni1": -0.23, "C2": -0.1, "C4": -0.11, "C6": -0.09, "C8": -0.09, "C10": -0.11, "N12": -0.75, "O13": -0.83}, "work_function_eV": {"the_layer_alone": 4.58, "with_it": 4.36}, "wavenumbers_cm-1": "107i 44 59 76 136 145 169 288 290 293 324 361 391 484 561 568 782 794 802 808 810 858 874 877 986 993 1034 1036 1104 1242 1317 1321 1398 1407 3127 3130 3142 3144 3155", "to_the_nearest_spectators_Å": ["H11–H(l) 2.71", "O13–H(l) 2.74", "H5–H(l) 2.77"], "structure_Å": "Ni1 0.00 0.00 1.64; C2 0.75 1.13 3.22; H3 1.32 2.05 3.11; C4 1.30 -0.19 3.29; H5 2.36 -0.45 3.25; C6 0.22 -1.10 3.45; H7 0.29 -2.19 3.50; C8 -1.00 -0.35 3.49; H9 -2.00 -0.76 3.59; C10 -0.67 1.03 3.35; H11 -1.37 1.86 3.36; N12 -1.77 -1.98 0.96; O13 -1.29 -3.24 1.37; Al(s) 1.62 -0.94 0.04; Al(s) -1.54 1.11 0.04; Ni(s) -0.72 -1.18 -0.34; Ni(s) 0.90 1.42 -0.18; Al(s) -3.29 -1.25 0.01; Ni(s) -2.68 -3.74 -0.08; Al(s) 0.12 -3.55 0.09; H(l) -1.56 3.37 1.11; H(l) 1.44 -3.30 1.27; H(l) 3.15 -1.78 0.96"}}, "run_times": ["a search for a fragment's layers with the learned potential PET-MAD (86 atoms): 990 s on 16 vCPUs (AMD EPYC).", "anneals by molecular dynamics, and relaxations with a learned potential, and not DFT (74 atoms): 138 s on one shared H100.", "relaxations with a learned potential, and not DFT (74 atoms): 2 s on one shared H100.", "rev-vdW-DF2 relaxation of a slab in our DFT code, 5 runs (74 atoms): 25 to 135 s each on 16 vCPUs (AMD EPYC, Intel Xeon).", "rev-vdW-DF2 single point on a slab in our DFT code, with a search for lower electronic states, 3 runs (74 to 87 atoms): 22 to 159 s each on 16 vCPUs (AMD EPYC, Intel Xeon).", "a search for a fragment's poses with the learned potential PET-MAD (77 atoms): 997 s on 16 vCPUs (AMD EPYC).", "a search for a step's saddles with the learned potential PET-MAD, 2 runs (77 to 87 atoms): 681 to 1,173 s each on 16 vCPUs (AMD EPYC).", "a search for a fragment's poses among spectators with the learned potential PET-MAD (87 atoms): 816 s on 16 vCPUs (AMD EPYC).", "rev-vdW-DF2 search for a saddle and its ends in our DFT code, with the learned potential PET-MAD choosing the steps (87 atoms): 504 s on 16 vCPUs (AMD EPYC).", "r²SCAN+rVV10 single point on a slab in our DFT code, with a search for lower electronic states, 2 runs (74 to 87 atoms): 67 to 96 s each on 16 vCPUs (AMD EPYC).", "optB88-vdW single point on a slab in our DFT code, with a search for lower electronic states, 2 runs (74 to 87 atoms): 22 to 40 s each on 16 vCPUs (AMD EPYC, Intel Xeon).", "RPBE single point on a slab in our DFT code, with a search for lower electronic states, 2 runs (74 to 87 atoms): 18 to 22 s each on 16 vCPUs (AMD EPYC).", "rev-vdW-DF2 force constants of an adsorbate by finite differences in our DFT code, 3 runs (87 atoms): 244 to 673 s each on 16 vCPUs (AMD EPYC, Intel Xeon)."]}